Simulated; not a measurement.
{"formula": "Ge2TeSe", "space_group": "Pm", "property": "point defect", "of": {"defect": "Te on Ge's site", "site": ["Ge", "1b", 0.4645, 0.5, 0.4688]}, "method": {"name": "r²SCAN+rVV10 supercell at one k-point, searched from several starting structures in PBEsol, corrected for its size, and set against HSE06's band edges", "program": "VASP 6.6.1, with our DFT code for the band edges and the permittivity, and pydefect 0.10.1 for the correction", "known_error": "This sort of defect wasn't checked systematically, but donors' levels deeper than 0.1 eV were 0.4 eV from measured ones on average, and anion vacancies' 0.6 eV; formation energies were 0.5 eV off for Schottky and Frenkel pairs, nearly all in halides, and a like calculation of neutral oxygen vacancies was 0.8 eV off; those tests had no host whose gap r²SCAN closes."}, "notes": ["Only the nearest neighbours are listed, so longer bonds may be left out."], "caution": "Some of these results are doubtful; see the notes after them.", "values": {"host_band_gap_eV": 0.2, "stable_charges": [0], "further_charges_may_be_stable": true, "transition_levels": [], "formation_energy_with_fermi_level_at_valence_band_top_eV": {"+2": 1.46, "0": 0.72}, "formation_energy_with_fermi_level_in_mid_gap_eV": 0.72, "growth_for_these_energies": {"favours_the_defect": "most", "chemical_potentials_from_elements_at_0_K_eV": {"Te": -0.07, "Ge": -0.07}, "in_equilibrium_with": ["the phases into which the crystal would decompose, in its place", "solid GeTe from Alexandria", "solid GeSe₂ from the Materials Project"]}, "opposite_growth": {"chemical_potentials_from_elements_at_0_K_eV": {"Te": -0.14, "Ge": 0.0}, "in_equilibrium_with": ["the phases into which the crystal would decompose, in its place", "elemental Ge", "solid GeSe from Alexandria"], "adds_to_formation_energy_eV": 0.13}}, "structure": {"cell": {"a": 4.276, "b": 4.045, "c": 5.91, "beta": 94.32}, "sites": [["Ge", "1a", 0, 0, 0], ["Ge", "1b", 0.4645, 0.5, 0.4688], ["Te", "1a", 0.9223, 0, 0.5162], ["Se", "1b", 0.3965, 0.5, 0.03]], "relaxed_in": "r²SCAN+rVV10", "starting_structure": "an ordered model of a disordered alloy, made by putting other elements into a structure from the Materials Project or the Crystallography Open Database and relaxing it with the learned potential PET-OMat"}, "ground_state": {"method": "r²SCAN+rVV10", "program": "our DFT code", "energy_above_hull_meV_per_atom": 58, "magnetic_order": "none"}, "notes_on_the_results": {"notes": ["Charges from +2 to 0 were calculated, in a supercell of 48 atoms whose images lie 11.1 Å apart. There, at one mean-value k-point, away from Γ, VASP relaxed ten defect structures with PBEsol, and then, with r²SCAN+rVV10, the best at each charge that the defect held. A relaxation stops, often at its first step in the second functional, once it is predicted to gain under 4 meV more in the first or 8 meV in the second, and that gain is counted. One that runs out of steps may have up to 50 meV left. The size correction (after Kumagai and Oba) uses a static permittivity of 37 to 99 by axis, from our DFT code's perturbation theory with r²SCAN. That functional gives this crystal next to no gap, so the permittivity is a rough one, from a coarse k-mesh that avoids the points of high symmetry. Of two sites it is on the one that is lowest at a charge of +2, by 0.12 eV in PBEsol. Its other charges were started only there, and on another site its levels may differ.", "Aligned by the mean electrostatic potential, HSE06's valence-band top lies 0.05 eV below r²SCAN+rVV10's, and its conduction-band bottom 0.13 eV above r²SCAN+rVV10's, whose gap is 0.03 eV with the supercell's settings. Since its bands meet or nearly do, r²SCAN+rVV10's edges needn't be the same states as HSE06's, so whatever rests on them is rough. Spin–orbit coupling is left out, and may narrow that gap by up to a few tenths of an eV. Unless it is said below, a deep level stays put while those edges move, so its depth changes by that edge's shift.", "The defect is neutral at every Fermi level, with no level in the gap. No positive state was found to be stable in the gap (though the crossing (+2/0) lies only 0.37 eV inside the valence band).", "At a charge of 0, it has 4 Te at 2.93 to 3.12 Å and 2 Se at 3.38 to 3.43 Å, where Ge had 2 Se at 2.59 to 3.35 Å and 4 Te at 2.81 to 3.10 Å, and lies 0.3 Å off the site.", "At a charge of +2 it or the atoms near it can rearrange, but the best such structure that was found misses being stable by 0.74 eV where it comes nearest: it has 2 Se at 2.74 to 3.33 Å and 4 Te at 2.90 to 3.22 Å, where Ge had 2 Se at 2.59 to 3.35 Å and 4 Te at 2.81 to 3.10 Å.", "These energies put the crystal 58 meV per atom above its competing phases of other formulas, so it is taken as level with them, which narrows the chemical potentials' range or fixes them.", "No run was made at a negative charge, since the search stops where PBEsol shows no level of the defect's own for more electrons, so such a state isn't ruled out.", "No growth is in equilibrium with so unstable a crystal. Its own atoms' chemical potentials are on average 0.06 eV higher than those that are used, and one element's may be several times that, which would shift the formation energies, but not the levels.", "The remaining notes are on the crystal's structure and ground state.", "The ground state's bands, in r²SCAN+rVV10, touch or overlap only slightly, and that functional can close a real gap."]}, "run_times": {"this_property": ["Our DFT code, r²SCAN single point, 2 runs (4 atoms): 5 s (90 k-points) and 8 s (350 k-points) on 4 vCPUs (AMD EPYC).", "Our DFT code, r²SCAN single point with band energies, 6 runs (4 atoms): from 6 s (216 k-points, bands at 20 k-points) to 15 s (216 k-points, bands at 339 k-points) on 4 vCPUs (AMD EPYC), summing to 53 s.", "Our DFT code, r²SCAN single point with band energies (4 atoms, 216 k-points, bands at 2,024 k-points): 24 s on 16 vCPUs (AMD EPYC).", "Our DFT code, HSE06 single point with band energies, 4 runs (4 atoms, 168 k-points): from 54 s (bands at 3 k-points) to 3.1 min (bands at 9 k-points) on 16 vCPUs, summing to 6.4 min.", "Our DFT code, r²SCAN DFPT permittivity and Born charges with their ground state (4 atoms, 72 k-points): 79 s on 4 vCPUs (AMD EPYC).", "Our DFT code, r²SCAN DFPT Γ-point phonons with their ground state (4 atoms, 72 k-points): 3.1 min on 4 vCPUs (AMD EPYC).", "pydefect, finite-size charge corrections, 6 runs: 2 to 3 s each on 4 vCPUs, summing to 16 s.", "Its runs, timed or not, include those on the perfect crystal, and any on an element, but not those behind its hull of competing phases."]}}